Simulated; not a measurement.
{"formula": "CaNi3PdB", "space_group": "P6/mmm", "property": "Bader charges", "method": {"name": "r²SCAN, with Bader's analysis of the density", "program": "our DFT code", "known_error": "In our tests on over 100 crystals, our DFT code's and VASP's mean charges of an element differed by 0.01 e in the median, and by about 0.3 e at most, in perchlorates, where our DFT code's match a calculation with all the electrons."}, "notes": ["A Bader charge is not an oxidation state: in a salt it's usually smaller, and in an alloy it also counts how the atoms share the space.", "Our own script averages the atoms' charges, and gives any maximum of the density on a bond between two like atoms of a non-metal or metalloid to those atoms.", "Electrons between the atoms, as in an electride, count as an atom's unless the density has a maximum there."], "values": {"mean_charges_e": {"Ca": 1.37, "Ni": -0.17, "Pd": -0.58, "B": -0.27}, "mean_basin_volumes_Å3": {"Ca": 12.4, "Ni": 13.2, "Pd": 18.6, "B": 7.8}}, "structure": {"cell": {"a": 5.07, "c": 7.04}, "sites": [["Ca", "1a", 0, 0, 0], ["Ca", "1b", 0, 0, 0.5], ["Ni", "6i", 0.5, 0, 0.3076], ["Pd", "2c", "1/3", "2/3", 0], ["B", "2d", "1/3", "2/3", 0.5]], "relaxed_in": "r²SCAN", "starting_structure": "a calculated one from the Open Quantum Materials Database"}, "ground_state": {"method": "r²SCAN", "program": "our DFT code", "energy_above_hull_meV_per_atom": 9, "magnetic_order": "none"}, "run_times": {"this_property": ["Our DFT code, r²SCAN single point with Bader charges (12 atoms, 700 k-points): 51 s on 4 vCPUs (Intel Xeon)."]}}